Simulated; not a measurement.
{"formula": "MgPd6Cu2", "space_group": "P4_2/mnm", "property": "orbital make-up of the electronic states", "method": {"name": "r²SCAN, with Löwdin's projections of the states", "program": "our DFT code", "known_error": "In our tests on 61 crystals, our DFT code and VASP agreed within 0.05 eV on a centre and 1 point on a share nine times in ten, but another choice of orbitals often changes a share by 10 to 60% of itself, and typically moves a centre by 0.1 eV, or by 0.3 for an early metal's d and 0.7 for a metal's p."}, "notes": ["Our DFT code projects the states on free atoms' orbitals, made orthogonal by Löwdin's method, and our own script averages over energy, so counts and shares are approximate.", "A shell's centre is the mean energy of the middle 80% of its filled states, over all its element's atoms, and its marks are the means around their 10% and 90% points. Its count includes its share of the bonds, so a formally empty shell has one too.", "Energies are from the Fermi level, and states are counted down to −12 eV. A shell may have gaps between its marks, so its centre is a mean and needn't be a level. Weight in a distant band can pull a mark far out, and the centre too.", "Densities of states are of both spins, and are converged to about 5%, except beside narrow peaks and in dips. Those at the Fermi level are averaged over about 0.1 eV, so beside a steep edge they take in its tail.", "The rest of the states lies in shells that aren't named, such as most elements' outer s, or in no orbital, as between the atoms. Most metals' empty p shells aren't projected on, so their neighbours' counts and shares take in part of that weight."], "structure": {"cell": {"a": 8.09, "c": 3.924}, "sites": [["Mg", "2a", 0, 0, 0], ["Pd", "4f", 0.3454, 0.3454, 0], ["Pd", "8i", 0.0091, 0.328, 0], ["Cu", "4g", 0.3198, 0.6802, 0]], "relaxed_in": "r²SCAN", "starting_structure": "a calculated one from the Alexandria database"}, "values": {"filled_shells": {"Pd 4d": {"electrons_per_atom": 9.4, "centre_eV": -2.53, "lower_mark_eV": -4.5, "upper_mark_eV": -0.6}, "Cu 3d": {"electrons_per_atom": 9.8, "centre_eV": -2.08, "lower_mark_eV": -3.7, "upper_mark_eV": -0.8}}, "states_at_the_fermi_level_per_eV_per_atom": 0.65, "mean_states_per_eV_per_atom_in_ranges_from_the_fermi_level": {"−1.5 to 0 eV": 1.72, "−0.3 to 0 eV": 0.91, "0 to 0.3 eV": 0.42, "0 to 1.5 eV": 0.3}, "shares_at_the_fermi_level_percent": {"Pd 4d": 75, "Cu 3d": 9, "the rest": 16}, "states_at_the_fermi_level_per_eV_per_atom_of_its_element": {"Pd 4d": 0.73, "Cu 3d": 0.26}}, "ground_state": {"method": "r²SCAN", "program": "our DFT code", "energy_above_hull_meV_per_atom": 25, "magnetic_order": "none"}, "notes_on_the_results": {"notes": ["Within 1.5 eV of the Fermi level the density of states, per eV and atom and averaged over about 0.1 eV, is highest (2.46) at −0.90 eV. Within 1.5 eV of the Fermi level it is lowest (0.25) at +0.35 eV."]}, "run_times": {"this_property": ["Our DFT code, r²SCAN single point with density of states (18 atoms, 225 k-points, 1,088-point k-mesh for the density of states): 41 s on 16 vCPUs (AMD EPYC)."]}}